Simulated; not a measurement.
{"material": "amorphous Sb₂₆Te₇₄", "nominal_atomic_percent": {"Sb": 26.0, "Te": 74.0}, "how_its_cells_were_made": "A learned potential (a NEP) cooled 6 melts of about 100 atoms (starting temperature 1200 K) at 0.7 to 2.1 K/ps, under 0.3 GPa, and another, PET-MAD, annealed them. VASP, in r²SCAN+rVV10 without spin, then relaxed each glass's atoms and volume at 0 K. The melts were cooled under a load, which was chosen to bring six trial glasses near their measured densities. So fast a quench leaves more disorder than a real glass has, and the composition may really crystallise or unmix.", "remarks": ["Some of these results are doubtful; see the notes after them."], "cell": "Number 1 of 5. One cell's values scatter about the glass's.", "atoms_in_the_cell": {"Sb": 26, "Te": 74}, "structure": {"method": "A learned potential's quench, last relaxed in r²SCAN+rVV10 by our DFT code.", "cubic_cell_side_angstrom": 15.279, "positions_angstrom": {"Sb": [[1.89, 3.97, 12.18], [11.14, 11.22, 10.34], [6.22, 11.46, 13.38], [7.95, 8.17, 7.57], [5.75, 7.25, 3.7], [7.28, 15.24, 5.16], [13.81, 14.54, 9.23], [13.68, 5.44, 1.63], [12.69, 7.86, 13.25], [9.06, 1.29, 8.78], [5.94, 7.53, 11.59], [10.88, 8.35, 2.36], [9.36, 5.15, 10.08], [1.63, 2.09, 5.46], [6.21, 15.23, 11.56], [12.94, 1.35, 3.7], [9.53, 4.45, 1.75], [12.07, 12.65, 2.75], [1.02, 0.71, 12.15], [7.69, 4.15, 6.19], [3.69, 6.56, 7.26], [2.17, 10.6, 5.49], [13.03, 3.26, 12.84], [7.43, 0.44, 0.45], [4.34, 10.56, 9.12], [5.93, 2.95, 2.5]], "Te": [[2.51, 13.47, 4.62], [1.35, 7.63, 5.84], [3.31, 2.35, 1.05], [10.73, 7.76, 8.63], [2.93, 0.65, 10.05], [0.84, 4.68, 3.44], [8.33, 14.47, 13.32], [9.53, 2.32, 15.15], [6.81, 5.64, 8.94], [5.38, 12.65, 5.41], [13.02, 11.94, 8.42], [7.97, 11.47, 1.83], [13.23, 13.99, 5.15], [8.61, 6.58, 5.0], [4.53, 9.22, 13.52], [4.94, 0.66, 3.73], [8.22, 10.36, 5.35], [14.17, 2.47, 6.06], [11.77, 4.19, 3.52], [6.06, 3.86, 12.51], [5.18, 12.86, 0.51], [0.76, 6.21, 10.85], [1.25, 9.7, 12.42], [6.46, 1.41, 7.57], [5.05, 9.11, 6.71], [13.94, 9.56, 11.28], [9.6, 11.44, 14.86], [11.88, 15.14, 11.24], [15.15, 9.41, 1.15], [5.31, 13.07, 8.09], [11.3, 5.8, 15.18], [2.92, 7.83, 2.96], [4.79, 1.38, 13.63], [3.1, 14.47, 14.89], [1.87, 14.8, 6.92], [8.96, 12.89, 9.46], [14.02, 5.93, 7.66], [2.55, 5.03, 1.25], [8.79, 2.54, 11.31], [15.16, 8.53, 8.12], [0.16, 1.66, 2.35], [14.95, 14.76, 0.48], [13.58, 7.72, 3.35], [14.63, 10.67, 5.03], [8.59, 2.39, 4.04], [12.13, 10.21, 0.5], [8.06, 8.68, 0.61], [12.19, 14.77, 0.83], [7.22, 9.67, 10.29], [8.96, 14.2, 2.44], [13.04, 5.68, 11.38], [1.83, 3.91, 7.83], [11.33, 0.11, 6.72], [0.47, 13.47, 11.04], [14.97, 12.4, 2.78], [3.87, 3.27, 9.62], [0.03, 3.67, 14.42], [3.24, 7.46, 9.9], [6.38, 6.46, 1.09], [8.54, 6.38, 12.9], [14.56, 2.37, 10.56], [0.13, 7.11, 14.89], [4.93, 4.63, 4.63], [9.62, 13.09, 6.84], [10.09, 8.51, 12.03], [3.67, 10.43, 2.66], [4.54, 12.9, 11.66], [1.61, 11.28, 8.2], [11.74, 6.61, 6.28], [3.92, 5.41, 13.56], [11.99, 12.75, 12.53], [10.89, 10.01, 4.76], [0.87, 11.41, 14.48], [10.29, 3.63, 7.64]]}}, "density": {"method": "The volume that VASP's r²SCAN+rVV10 gave after the learned potential's quench.", "known_error": "It was about 4% under the measured density in 32 chalcogenide glasses and films.", "g_per_cm3": 5.87}, "thermal_conductivity": {"method": "Calculated by the harmonic theory of Allen and Feldman, in r²SCAN+rVV10 without spin, by our plane-wave PAW DFT code. That relaxed the cell's atoms again at its volume, to 0.003 eV/Å, and found its force constants by perturbation theory, at 300 eV and Γ. They were interpolated to 4×4×4 wavevectors. The long-ranged forces of the Born charges are left out in this cell, where the filled and empty levels at that k-point, which may be a defect's, lie within 0.5 eV, and the levels there are smeared by 0.05 eV. A mode's diffusivity sums its couplings to the others by the heat flux, and we gave that sum's delta function a Gaussian's standard deviation of 0.26 meV, which is four spacings of the lower half of the modes. The modes have Bose–Einstein statistics, and the structure is frozen at every temperature. Anharmonicity, the long free paths of sound waves, any electrons' heat and a film's interfaces are left out.", "known_error": "It usually reads low, and it failed its check on changes. For about 35 chalcogenide glasses and films at room temperature, it gave a median of about 0.75 of the measured value, and 0.6 to 1.15 for eight in ten. Most bulk selenides read about 0.7, as did Ge₂Sb₂Te₅, the best-measured film, while one laboratory's films and two Te-rich glasses mostly read high. It followed the changes among bulk Ge–Ga–Se glasses, but among like tellurides it did worse than assuming none. Other temperatures are unchecked, and many such glasses soften or crystallise below 600 K.", "at_300_k_w_per_m_k": 0.149, "along_x_y_and_z_at_300_k_w_per_m_k": [0.144, 0.168, 0.134], "by_temperature_w_per_m_k": {"100 K": 0.14, "150 K": 0.145, "200 K": 0.147, "250 K": 0.148, "300 K": 0.149, "400 K": 0.149, "500 K": 0.15, "600 K": 0.15}}, "notes_on_the_results": {"remarks": ["2 of the 6 melts showed Bragg peaks at first, and ended amorphous only when cooled again, faster.", "1 of the 6 melts ended with crystallites or stacked layers, and is left out."]}, "run_times": ["r²SCAN+rVV10 relaxation, perturbation theory and Allen–Feldman sums in our DFT code (100 atoms): 3,501 s on 16 vCPUs (AMD EPYC)."]}